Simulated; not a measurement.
{"formula": "V", "space_group": "Im-3m", "property": "relaxed structure and ground state", "method": {"name": "r²SCAN", "program": "VASP 6.6.1", "in_general": "The crystal is relaxed with density functional theory in VASP, a plane-wave PAW code, using r²SCAN, a meta-GGA functional, with spin. DFT starts from a learned potential's guess (PET-MAD or PET-OMat) where that lies near the starting structure, and from the starting structure too where the guess goes far. A few collinear magnetic orders are tried wherever a moment survives, and the relaxation keeps the starting symmetry unless such an order lowers it. All this is at 0 K, for perfectly ordered crystals, without zero-point energy, spin–orbit coupling, a Hubbard U or long-range dispersion forces. VASP gives the energies, forces and stresses, and our own optimiser moves the atoms and the cell, with the stress corrected for the finite cutoff."}, "values": {"volume_Å3_per_atom": 13.26, "density_g_per_cm3": 6.38, "formation_energy_eV_per_atom": 0.0, "cohesive_energy_eV_per_atom": 4.65, "band_gap_eV": 0.0, "magnetic_order": "none"}, "structure": {"cell": {"a": 2.982}, "sites": [["V", "2a", 0, 0, 0]], "relaxed_in": "r²SCAN", "starting_structure": "a measured one from the Crystallography Open Database", "before_relaxation": {"space_group": "Im-3m", "cell": {"a": 3.026}, "sites": [["V", "2a", 0, 0, 0]]}}, "measured": ["Measured at 300 K: a = 3.026 Å (Evans et al., Inorganic Chemistry, 2009; COD 4302557). The relaxed volume is 4.3% smaller."], "notes_on_the_results": {"notes": ["Relaxed V: space group Im-3m, 1 atom in the primitive cell, 13.26 Å³ per atom, 6.38 g/cm³", "Neighbours: V has 14 V (8 at 2.58 and 6 at 2.98 Å).", "Formation energy: 0.000 eV per atom, from bcc V (space group Im-3m).", "Magnetism: no moments. No lower state came from starting with parallel or opposed spins.", "Band gap (r²SCAN): none, so it is a metal. The density of states at the Fermi level, averaged over about 0.1 eV, is 1.68 per eV per atom."]}, "run_times": {"this_calculation": ["VASP, r²SCAN single point, 7 runs (light settings): from 15 s (1 atom, 15×15×15 k-mesh) to 12 min (2 atoms, 2,048 k-points, spin-polarised) on 4 vCPUs, summing to 17 min.", "The learned potential PET-OMat, finite-difference Hessian to precondition DFT's relaxation, 2 runs (1 atom): 10 s each on 4 vCPUs (AMD EPYC).", "VASP, r²SCAN relaxation, 2 runs (1 atom, 2 steps): 36 s (16×16×16 k-mesh) and 49 s (21×21×21 k-mesh) on 4 vCPUs (AMD EPYC).", "VASP, r²SCAN single point with band energies (1 atom, 15×15×15 k-mesh, bands at 256 k-points): 28 s on 4 vCPUs (AMD EPYC).", "Together these used 77 vCPU-minutes."]}}